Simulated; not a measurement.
{"formula": "Mo2Mn4Ga3C3", "space_group": "C2/c", "property": "plasma frequency and Fermi velocity", "method": {"name": "r²SCAN", "program": "The DFT code and BoltzTraP2 26.3.1", "known_error": "In our tests on 28 metals, its plasma frequencies missed the measured ones by 13% in the median and were mostly too high, most of all in the magnets Fe and FeSn, at 1.7 and 2.6 times the measured."}, "notes": ["BoltzTraP2 interpolated the bands from 4221 irreducible k-points. The sums over the Fermi surface are at 300 K, without spin–orbit coupling. The plasma frequency is Drude's, unscreened. All electrons are taken to have one mean free path λ, which isn't calculated. Correlations that make electrons heavier are left out.", "These are the figures of the magnetic order that is given, and can change much with that order.", "The remaining notes are on the crystal's structure and ground state.", "r²SCAN can give a metal moments that are too large, or that the real one lacks, and can choose the wrong order."], "structure": {"cell": {"a": 8.944, "b": 5.17, "c": 13.129, "beta": 103.26}, "sites": [["Mo", "8f", 0.0563, 0.0857, 0.9128], ["Mn", "8f", 0.1119, 0.4188, 0.0887], ["Mn", "8f", 0.2193, 0.4139, 0.4113], ["Ga", "4e", 0, 0.5669, 0.25], ["Ga", "8f", 0.175, 0.0911, 0.2499], ["C", "4c", 0.25, 0.25, 0], ["C", "8f", 0.0847, 0.2534, 0.5002]], "relaxed_in": "r²SCAN", "starting_structure": "a calculated one from the Open Quantum Materials Database"}, "values": {"plasma_frequency_eV": 2.71, "rms_fermi_velocity_1e5_m_per_s": 3.08, "resistivity_times_mean_free_path_1e-16_ohm_m2": 22.6, "lowest_plasma_frequency_eV": 2.21, "highest_plasma_frequency_eV": 3.0, "resistivity_times_mean_free_path_along_best_axis_1e-16_ohm_m2": 19.2, "resistivity_times_mean_free_path_along_worst_axis_1e-16_ohm_m2": 29.5, "spin_polarisation_of_current_percent": -31}, "ground_state": {"method": "r²SCAN", "program": "dft", "energy_above_hull_meV_per_atom": 45, "magnetic_order": "ferromagnetic"}, "notes_on_the_results": {"notes": ["The plasma frequency is 3.00 eV at 4° from a, 2.84 along b and 2.21 at 4° from the normal to the ab plane, with a root mean square of 2.71.", "The resistivity times λ is 19.2 × 10⁻¹⁶ Ω m² at 6° from the normal to the bc plane, 21.5 along b and 29.5 at 6° from c, with a harmonic mean of 22.6.", "The mean plasma frequency is 1.59 eV for the majority spin and 2.19 eV for the minority spin, which add in squares. In these sums the two spins have 0.16 and 0.21 states per eV and atom, with root-mean-square velocities of 2.77 and 3.29 × 10⁵ m/s. With one relaxation time, the current's spin polarisation is 31%, in favour of the minority spin."]}, "run_times": {"this_property": ["r²SCAN single point with band energies, 27 runs (24 atoms, 300 k-points, spin-polarised): from 74 s (bands at 294 k-points) to 4.1 min (bands at 320 k-points) on 16 vCPUs, summing to 72 min.", "BoltzTraP2, band interpolation and Boltzmann transport, 4 runs (24 atoms): from 5 s (16 bands, 70 irreducible k-points) to 13 s (17 bands, 1,469 irreducible k-points) on 4 vCPUs (AMD EPYC), summing to 28 s.", "BoltzTraP2, band interpolation and Boltzmann transport (24 atoms, 17 bands, 4,221 irreducible k-points): 54 s on 32 vCPUs (AMD EPYC).", "Together these used 20 vCPU-hours."]}}